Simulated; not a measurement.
{"formula": "TlAlO2", "space_group": "R32", "property": "electric field gradients and quadrupole couplings", "method": {"name": "r²SCAN", "program": "dft", "known_error": "In our tests on 74 crystals, 83 quadrupole couplings of various elements lay typically 10% from the measured ones, and within 25% four times in five, though small ones can be far off."}, "notes": ["The gradients are for atoms at rest. Vzz is the tensor's principal value of largest size. A coupling is the size of eQVzz/h, for the isotope's tabulated quadrupole moment Q (Stone, IAEA, INDC(NDS)-0833, 2021). A site's number counts its element's sites in the structure's order.", "Spin–orbit coupling is left out, which can move the gradients at and beside Tl. In our tests it moved some heavy elements' by next to nothing, and Bi's in Bi₂Se₃ by over half.", "We haven't compared a gradient at Tl with measurement, so the known error doesn't cover it.", "The remaining notes are on the crystal's structure and ground state.", "The gap in r²SCAN is typically 20 to 30% too narrow, by our tests.", "With spin–orbit coupling a gap in r²SCAN is usually too narrow, so it needn't be nearer the real one than the gap without."], "caution": "Some of these results are doubtful; see the notes after them.", "structure": {"cell": {"a": 5.416, "c": 14.033}, "sites": [["Tl", "6c", 0, 0, 0.3765], ["Al", "6c", 0, 0, 0.1252], ["O", "3a", 0, 0, 0], ["O", "9e", 0.6084, 0, 0.5]], "relaxed_in": "r²SCAN", "starting_structure": "a calculated one from the Alexandria database"}, "values": {"sites": {"Tl": {"Vzz_1e21_V_per_m2": -3.5, "asymmetry": 0.0}, "Al": {"Vzz_1e21_V_per_m2": -0.17, "asymmetry": 0.0, "Vzz_axis": "along c (towards a neighbouring O)", "isotope": "27Al", "quadrupole_coupling_size_MHz": 0.601, "highest_NQR_line_MHz": 0.18}, "O1": {"Vzz_1e21_V_per_m2": 3.28, "asymmetry": 0.0, "isotope": "17O", "quadrupole_coupling_size_MHz": 2.03, "highest_NQR_line_MHz": 0.608}, "O2": {"Vzz_1e21_V_per_m2": 2.59, "asymmetry": 0.81, "isotope": "17O", "quadrupole_coupling_size_MHz": 1.6, "highest_NQR_line_MHz": 0.437}}}, "ground_state": {"method": "r²SCAN", "program": "dft", "energy_above_hull_meV_per_atom": 0, "magnetic_order": "none"}, "notes_on_the_results": {"notes": ["By Löwdin's projections, Al's p orbital along the axis of Vzz holds 0.42 electrons, and the two across it 0.42 each on average. These counts move charge from anions to cations, so they compare only between sites with like neighbours, and to about 0.03 electron. In our tests an imbalance of under 0.2 electron followed the gradient poorly.", "Where the asymmetry is near 1, Vzz's sign and axis say little."]}, "run_times": {"this_property": ["r²SCAN single point with electric field gradients (8 atoms, 7×7×7 k-mesh): 12 s on 4 vCPUs (Intel Xeon).", "r²SCAN single point (8 atoms, 7×7×7 k-mesh): 12 s on 4 vCPUs (Intel Xeon).", "Together these used 96 vCPU-seconds."]}}